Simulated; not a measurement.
{"formula": "CoNi3Si2", "space_group": "Ibam", "property": "electric field gradients and quadrupole couplings", "method": {"name": "r²SCAN", "program": "our DFT code", "known_error": "In our tests on 74 crystals, 83 quadrupole couplings of various elements lay typically 10% from the measured ones, and within 25% four times in five, though small ones can be far off."}, "notes": ["The gradients are for atoms at rest. Vzz is the tensor's principal value of largest size. A coupling is the size of eQVzz/h, for the isotope's tabulated quadrupole moment Q (Stone, IAEA, INDC(NDS)-0833, 2021). A site's number counts its element's sites in the structure's order.", "The remaining notes are on the crystal's structure and ground state.", "r²SCAN puts the magnetic metals Cr, Fe and Co too low in energy beside many of their compounds, so one that has been made can seem unstable, most of all where that element is among its competing phases."], "caution": "Some of these results are doubtful; see the notes after them.", "values": {"sites": {"Co": {"Vzz_1e21_V_per_m2": 2.89, "asymmetry": 0.69, "Vzz_axis": "along b", "isotope": "59Co", "quadrupole_coupling_size_MHz": 29.4, "highest_NQR_line_MHz": 5.98}, "Ni1": {"Vzz_1e21_V_per_m2": -1.72, "asymmetry": 0.89, "isotope": "61Ni", "quadrupole_coupling_size_MHz": 6.73, "highest_NQR_line_MHz": 3.79}, "Ni2": {"Vzz_1e21_V_per_m2": -2.65, "asymmetry": 0.08, "isotope": "61Ni", "quadrupole_coupling_size_MHz": 10.4, "highest_NQR_line_MHz": 5.2}, "Si": {"Vzz_1e21_V_per_m2": -2.82, "asymmetry": 0.22}}}, "structure": {"cell": {"a": 4.819, "b": 11.595, "c": 4.828}, "sites": [["Co", "4a", 0, 0, 0.25], ["Ni", "4b", 0.5, 0, 0.25], ["Ni", "8j", 0.2376, 0.3196, 0], ["Si", "8j", 0.2387, 0.1279, 0]], "relaxed_in": "r²SCAN", "starting_structure": "a calculated one from the Alexandria database"}, "ground_state": {"method": "r²SCAN", "program": "our DFT code", "energy_above_hull_meV_per_atom": 105, "magnetic_order": "none"}, "notes_on_the_results": {"notes": ["By Löwdin's projections, Co's d orbitals hold 8.06 electrons, and dxy + dx²−y² − (dxz + dyz)/2 − dz² is −0.02, with z along the axis of Vzz. These counts move charge from anions to cations, so they compare only between sites with like neighbours, and to about 0.03 electron. A positive imbalance makes Vzz more positive, but uneven p orbitals, which aren't counted, often outweigh it.", "The gradient at Ni1 and Ni2 is less sure than the known error says. In our repeats of gradients over 0.3 × 10²¹ V/m² that passed our other checks, our DFT code's and VASP's sizes differed by over a quarter at 17 of 48 sites of Ni and 12 of 44 of Ir, against 4% of all others.", "At Ni1, Ni2 and Si, a coarser mesh of k-points may change the gradient by up to a quarter, or by 0.04 × 10²¹ V/m² where it is small.", "Where the asymmetry is near 1, Vzz's sign and axis say little."]}, "run_times": {"this_property": ["Our DFT code, r²SCAN single point with electric field gradients (12 atoms, 1,600 k-points): 28 s on 16 vCPUs (Intel Xeon).", "Our DFT code, r²SCAN single point with electric field gradients (12 atoms, 600 k-points): 58 s on 4 vCPUs (Intel Xeon).", "Our DFT code, r²SCAN single point (12 atoms, 600 k-points): 78 s on 4 vCPUs (Intel Xeon).", "Together these used 17 vCPU-minutes."]}}